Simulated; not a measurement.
{"film": "amorphous In–Ga–Zn oxide (In:Ga:Zn = 3:1:1)", "defect": "one added H", "method": "Plane-wave PAW DFT in VASP 6.6.1, with the potentials In_d, Ga_d_GW, Zn, O and H, at 450 eV, in a periodic amorphous cell of about 72 metal atoms, made self-consistent at the one k-point (¼, ¼, ¼). Each run begins with a rough one in PBEsol, which in a charged cell gives a BRMIX warning, as it starts from neutral atoms. Every run is a single point at a structure that r²SCAN relaxed in our DFT code, in a cell that a learned potential had quenched. A defect's structure is a minimum from a search about one site. It needn't be the lowest there, nor its charge the stable one. The cell has one defect for about 100 O, and a uniform background cancels any charge. Its O are matched to the perfect film's by the least movement, which also names any vacant site, and a distance from the defect is from the nearest of that site and its H. r²SCAN and LAK are meta-GGAs, and HSE06 is a screened hybrid. A shift is a core electron's binding energy, as XPS sees it, less its element's mean in the perfect cell. An initial-state shift has no hole, and is that of the depth of r²SCAN's 1s level, for the metals too. A shift with the hole comes from the cost in total energy of taking an electron from one atom's O 1s, In 3d, Ga 2p or Zn 2p shell and out of the cell, while the valence electrons relax, without spin, and the atoms and the other core electrons are held. That cost less the 1s level's depth is set against its mean over eight O, or two atoms of that metal, drawn at random from the perfect cell, and the difference is added to the initial-state shift. A defect's cell is aligned with the perfect one on the levels of the half of the atoms that lie furthest from the defect. The atoms described are any hydroxyl's O, the nearest metal to any H on metal and, where electrons are trapped, the nearby metal or pair of metals whose spheres gain most s electrons in r²SCAN. Beside an H, those must also match the metals that hold the electrons in our DFT code. If that leaves no O or no metal, the most changed one is added, which is that within 4 Å whose 1s level the defect moves most, up or down. In, Ga and Zn count as bonded to O within 2.65, 2.35 and 2.5 Å, and to H within 2.45, 2.2 and 2.25, and H to O within 1.3.", "film's_making": "The film is modelled by 8 cubic, periodic and stoichiometric cells of 168 atoms, with no surface and no hydrogen of their own. A learned potential cooled each from a melt, at 10 K/ps from 1,900 to 700 K, at no pressure. r²SCAN relaxed the cells to zero pressure, though a cube keeps a shear stress of about 1 GPa, and aged them: it put a vacancy (neutral, and +2) or a proton at each O, or a hydride beside each metal atom, relaxed, undid that and relaxed again, and kept any form that was over 0.04 eV lower with no O–O or metal–metal bond. A wider search can still find lower ones. A sputtered or ALD film isn't made so, and its structure may differ.", "known_errors": "An initial-state shift can have the wrong sign beside a defect: in our first 450 or so defects, r²SCAN's hole added 0.4 to 1.0 eV at a hydroxyl, and took 0.3 to 1.0 eV from a metal with trapped electrons, 0.2 ± 0.1 from a hydride's metal and 0.1 ± 0.2 from an O beside a vacancy. Beside a charged defect that was alone, with no free carriers, the shifts would be roughly 0.2 eV higher for each positive charge and lower for each negative one, which can be 100% of them, and that isn't added. The few drawn atoms leave the zero of the shifts with a hole unsure by about 0.04 eV, or 8% of a shift of 0.5 eV. In five defects' cells, a cutoff of 600 eV or four k-points moved r²SCAN's shifts by at most 0.01 eV, or 2% of their mean size. Between gases, such shifts were within about 5% of those of PySCF with all electrons, though each metal had only two or three gases. No larger cell was tried, and no second code has repeated a film.", "lab_check": "Against hydroxyls' measured O 1s shifts in eight crystalline hydroxides and oxyhydroxides, r²SCAN's were 14% (0.16 eV) off on average, mostly too small, which passes our bar of 25%. LAK's and HSE06's were 12% off. In amorphous InGaZnO₄, ZnGa₂O₄ and ZnAl₂O₄, seven separations of O 1s from a metal's line, less the same in that metal's own oxide, were 92% (0.23 eV) off in r²SCAN, which misses that bar, though the sources themselves scatter by 0.1 to 0.3 eV. The shifts of metal–metal bonds in GaSe and InSe had the right sign and were 33% too small, but are too few for a test. No shift at a vacancy or a hydride was checked.", "series": "XPS shifts: added H atoms in amorphous In–Ga–Zn oxide (In:Ga:Zn = 3:1:1)", "cell": {"name": "cell 3, site 118", "atoms_with_no_defect": "In42 Ga14 Zn14 O98", "side_Å": 13.0, "film's_density_g/cm³": 6.27}, "charge": "−1", "hydrogen_is": "H on metal", "atoms_within_4_Å_of_the_defect_or_described_below,_by_their_numbers_in_this_cell,_xyz_in_Å": "H 168: 0.00 0.00 0.00; Zn 69: 1.53 -0.69 0.09; In 22: -0.74 -0.54 1.70; O 80: 0.36 1.96 -0.90; Zn 57: -1.37 -1.55 -1.40; O 131: -1.12 -2.19 0.42; O 118: 1.39 -0.89 2.06; O 119: -0.11 -0.67 -2.81; O 150: 2.74 0.50 -0.82; Ga 43: 2.06 2.13 -0.38; O 143: -2.67 0.32 1.33; O 130: 1.64 -2.56 -0.60; In 28: -0.75 1.48 -2.62; O 87: -0.41 1.29 2.98; O 106: -2.91 -0.40 -1.75; Zn 64: -0.73 3.34 -0.29; Ga 46: 0.21 -3.42 0.38; O 83: 2.28 2.22 1.48; In 11: 1.55 -2.02 -2.98; O 108: -2.05 2.91 -1.69; In 35: -2.29 2.23 2.33; Ga 42: 1.22 2.19 3.07", "about_this_form": ["This form came from a search for H on metal, which usually isn't the lowest at this charge: in r²SCAN a hydroxyl beside a metal–metal bond is often lower."], "atoms": [{"line": "O 1s of atom 131", "is": "the most changed O within 4 Å", "neighbours_(and_how_many_O_each_metal_has)": "Ga at 1.82 Å (4 O), Zn at 1.94 Å (4 O), In at 2.13 Å (5 O)", "from_the_defect_Å": 2.5, "in_the_perfect_film": "Ga at 1.87 Å (4 O), Zn at 1.92 Å (4 O), In at 2.10 Å (5 O), Zn at 2.31 Å (4 O)", "moved_from_there_Å": 0.83, "initial-state_shift_in_r²SCAN_eV": -0.35, "of_which_the_change_from_the_perfect_film_eV": -0.85, "shift_with_the_hole_eV": {"r²SCAN": -0.19, "LAK": -0.21, "HSE06": -0.23}}, {"line": "Zn 2p of atom 69", "is": "the nearest metal to an H on metal", "neighbours": "O at 1.92, 1.98 and 2.00 Å; H at 1.68 Å; nearest metal In at 2.79 Å", "from_the_defect_Å": 1.68, "in_the_perfect_film": "O at 1.91, 1.91, 1.98 and 2.31 Å; nearest metal Ga at 2.84 Å", "moved_from_there_Å": 0.23, "initial-state_shift_in_r²SCAN_eV": 0.5, "of_which_the_change_from_the_perfect_film_eV": -0.07, "shift_with_the_hole_eV": {"r²SCAN": 0.2, "LAK": 0.17, "HSE06": 0.17}}], "other_atoms_within_4_Å": {"columns": "the atom (and its neighbours), its distance from the defect in Å, its initial-state shift in r²SCAN, and the change in that from the perfect film, in eV", "rows": ["In 22 (5 O and 1 H, was 5 O) 1.94 0.02 -0.36", "O 80 (InGaZn) 2.19 -0.27 -0.65", "Zn 57 (4 O) 2.50 0.07 0.04", "O 118 (InZn3, was InZn2) 2.64 -0.55 -0.26", "O 119 (In3Zn) 2.89 0.30 -0.06", "O 150 (Ga2Zn) 2.90 0.17 -0.12", "Ga 43 (4 O) 2.98 -0.15 -0.20", "O 143 (In3Zn) 3.00 0.00 -0.21", "O 130 (In2GaZn) 3.10 0.56 0.05", "In 28 (5 O) 3.10 -0.03 -0.15", "O 87 (In3Ga) 3.27 0.55 -0.10", "O 106 (InZn2) 3.42 -0.21 -0.18", "Zn 64 (4 O) 3.43 0.03 -0.13", "Ga 46 (4 O) 3.45 -0.23 -0.34", "O 83 (Ga3) 3.51 0.78 0.08", "In 11 (5 O) 3.92 0.07 -0.06", "O 108 (In2Zn2) 3.94 -0.07 -0.07", "In 35 (6 O) 3.96 0.09 -0.03", "Ga 42 (4 O) 3.96 0.03 0.06"]}, "initial-state_shifts_in_r²SCAN_of_the_cell's_98_O": {"mean_change_from_the_perfect_film_of_the_11_within_4_Å_eV": -0.22, "greatest_eV": {"here": 0.95, "at_the_same_sites_in_the_perfect_film": 0.94}, "number_over_+0.8_eV": {"here": 2, "at_the_same_sites_in_the_perfect_film": 3}}, "rough_addition_to_the_shifts_beside_the_defect_if_it_were_alone,_with_no_background_or_free_carriers,_as_a_point_charge_in_the_film's_calculated_static_permittivity_eV": -0.18, "mean_seconds_for_one_hole_on_16_vCPUs,_with_the_last_two_starting_from_r²SCAN's_orbitals": {"the start in PBEsol": 264, "r²SCAN": 464, "LAK": 622, "HSE06": 2872}, "run_times": ["r²SCAN ground state, with core levels and field gradients, in VASP, 2 runs (168 to 169 atoms): 531 to 734 s each on 16 vCPUs (AMD EPYC, Intel Xeon).", "single points with a core hole in r²SCAN, then LAK, then HSE06, in VASP, 2 runs (169 atoms): 3,784 to 4,662 s each on 16 vCPUs (Intel Xeon).", "LAK ground state, with core levels and field gradients, in VASP (169 atoms): 1,206 s on 16 vCPUs (Intel Xeon).", "HSE06 ground state, with core levels and field gradients, in VASP (169 atoms): 3,896 s on 16 vCPUs (AMD EPYC)."]}